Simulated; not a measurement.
{"formula": "Cs4YAc3O8", "space_group": "R-3m", "property": "Bader charges", "method": {"name": "r²SCAN, with Bader's analysis of the density", "program": "our DFT code", "known_error": "In our tests on over 100 crystals, our DFT code's and VASP's mean charges of an element differed by 0.01 e in the median, and by about 0.3 e at most, in perchlorates, where our DFT code's match a calculation with all the electrons."}, "notes": ["A Bader charge is not an oxidation state: in a salt it's usually smaller, and in an alloy it also counts how the atoms share the space.", "Our own script averages the atoms' charges, and gives any maximum of the density on a bond between two like atoms of a non-metal or metalloid to those atoms.", "The values leave out spin–orbit coupling.", "The remaining notes are on the crystal's structure and ground state.", "The gap in r²SCAN is typically 20 to 30% too narrow, by our tests.", "With spin–orbit coupling a gap in r²SCAN is usually too narrow, so it needn't be nearer the real one than the gap without."], "structure": {"cell": {"a": 7.614, "c": 20.787}, "sites": [["Cs", "3a", 0, 0, 0], ["Cs", "9e", 0.5, 0, 0], ["Y", "3b", 0, 0, 0.5], ["Ac", "9d", 0.5, 0, 0.5], ["O", "6c", 0, 0, 0.2255], ["O", "18h", 0.1567, 0.8433, 0.5569]], "relaxed_in": "r²SCAN", "starting_structure": "a calculated one from the Alexandria database"}, "values": {"mean_charges_e": {"Cs": 0.79, "Y": 2.19, "Ac": 2.17, "O": -1.48}, "mean_basin_volumes_Å3": {"Cs": 32.2, "Y": 13.8, "Ac": 22.5, "O": 17.2}}, "ground_state": {"method": "r²SCAN", "program": "our DFT code", "energy_above_hull_meV_per_atom": 27, "magnetic_order": "none"}, "run_times": {"this_property": ["Our DFT code, r²SCAN single point with Bader charges (16 atoms, 5×5×5 k-mesh): 36 s on 4 vCPUs (Intel Xeon)."]}}